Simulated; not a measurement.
{"formula": "SnO", "space_group": "Cmce", "property": "Pockels effect", "method": {"name": "the symmetry of the structure as r²SCAN+rVV10 relaxed it, within 0.03 Å", "program": "dft", "known_error": "It is exact for that structure, but the relaxation can lose a weak distortion, and can't find one that the starting structure's symmetry forbids."}, "notes": ["The values leave out spin–orbit coupling.", "The remaining notes are on the crystal's structure and ground state.", "The gap in r²SCAN+rVV10 is typically 20 to 30% too narrow, by our tests."], "caution": "The crystal's structure or ground state is in some doubt; see the notes after the results.", "values": {"largest_r_pm_per_V": 0.0, "largest_n3r_pm_per_V": 0.0, "largest_n3r_over_the_permittivity_along_the_field_pm_per_V": 0.0}, "structure": {"cell": {"a": 4.508, "b": 5.163, "c": 12.143}, "sites": [["Sn", "8f", 0, 0.1799, 0.1142], ["O", "8f", 0, 0.2209, 0.9392]], "relaxed_in": "r²SCAN+rVV10", "starting_structure": "a calculated one from the Materials Project"}, "ground_state": {"method": "r²SCAN+rVV10", "program": "dft", "energy_above_hull_meV_per_atom": 191, "magnetic_order": "none"}, "notes_on_the_results": {"notes": ["It is zero, since the crystal has an inversion centre.", "The remaining notes are on the crystal's structure and ground state.", "The crystal's relaxation began in space group Cmc2_1 with 8 atoms in the primitive cell, and ended within 0.03 Å of the higher symmetry of space group Cmce.", "Another structure of this formula, a measured one (COD 1100021) in space group P4/nmm, lies 152 meV per atom below the crystal."]}}